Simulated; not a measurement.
{"series": "Re on Sb's site in different crystals", "what_changes": "the host, in order of its band gap", "about": "These values are gathered from the members' own records, and the series may have further members that aren't given here. A pair of members is compared in the methods that have both. The methods disagree on it if two put it in opposite orders, each by more than any stated margin, and it's otherwise too close to tell if one is within that margin. Signs are counted likewise. A percentage is null where the mean size is within the margin. Agreement between methods doesn't show that they're right.", "quantities": [{"quantity": "the donor level, at which it stops being positive, in eV below the conduction-band bottom", "methods_and_checks": ["Each member is one guest atom in a supercell at one k-point, corrected for the cell's size, and usually by a larger cell in r²SCAN, which in narrow gaps has four. With VASP its structures were searched for in PBEsol and relaxed in r²SCAN, with rVV10 where that is named. The hybrids HSE06 and DD-RSH-CAM, in our DFT code, start mainly from those and from each other's, and r²SCAN's levels are set against HSE06's band edges, so the three aren't independent. Spin–orbit coupling is left out. Where an element has several sites, members may be on different ones. A value that isn't settled is left out, and the members' own records have further doubts. On 104 measured levels r²SCAN was 14% of the gap off on average, which passed our mark. It missed on 3d metals on a site and in Ge. On 105 measured levels HSE06 was 13% of the gap off on average, which passed our mark. It missed on 3d metals on a site, on interstitials and in Ge. On 98 measured levels DD-RSH-CAM was 16% of the gap off on average, which passed our mark. It missed on 3d metals on a site, on interstitials, in Ge, on single acceptors, on interstitial hydrogen and on 3d metals. The tests of the method as it's run here weren't blind: the calculation, and our rules for which values count, were refined after results on those cases had been seen, though nothing was fitted to them. In earlier blind tests against measurement, all three passed our mark on hydrogen and missed it on single donors, and r²SCAN passed it on 3d metals and missed it on single acceptors. A level in the gap is never negative, so the tally of signs says nothing here."], "members": [{"member": "Sb2Te3 (R-3m)", "r²SCAN+rVV10": 0.16, "HSE06": 0.2, "DD-RSH-CAM": 0.09}, {"member": "BiSbTe3 (P2/m)", "r²SCAN+rVV10": 0.15, "HSE06": 0.18, "DD-RSH-CAM": 0.09}], "agreement": {"margin": 0.05, "all methods": {"on_each_member's_sign": {"agree": 2, "disagree": 0}, "on_each_pair's_order": {"agree": 0, "disagree": 0, "too_close_to_tell": 1}}, "HSE06 against r²SCAN+rVV10": {"on_each_member's_sign": {"agree": 2, "disagree": 0}, "on_each_pair's_order": {"agree": 0, "disagree": 0, "too_close_to_tell": 1}, "mean_difference": 0.035, "mean_absolute_difference_as_percent_of_the_mean_size": 22.6, "mean_absolute_difference_in_changes_between_members_as_percent_of_their_mean_size": null}, "DD-RSH-CAM against r²SCAN+rVV10": {"on_each_member's_sign": {"agree": 2, "disagree": 0}, "on_each_pair's_order": {"agree": 0, "disagree": 0, "too_close_to_tell": 1}, "mean_difference": -0.065, "mean_absolute_difference_as_percent_of_the_mean_size": 41.9, "mean_absolute_difference_in_changes_between_members_as_percent_of_their_mean_size": null}}}, {"quantity": "formation energy from the elements at 0 K, with the Fermi level in mid-gap, in eV", "methods_and_checks": ["The guest comes from its element at 0 K, and any atom that it replaces returns to its own, so no compound limits their chemical potentials. The Fermi level is in the middle of HSE06's gap, and each method has its own lowest charge there. The elements have r²SCAN's structures and magnetic orders in each method, but for weak moments and moves worth under 0.05 eV, and any change that r²SCAN found in a larger supercell is added in each. Unless it's noted otherwise, the r²SCAN and rev-vdW-DF2 values are VASP's, shifted by our DFT code's difference from it on single points in r²SCAN. The HSE06 value comes from the same code and supercells as its levels, with no dispersion forces. The rev-vdW-DF2 value comes from single points in VASP on r²SCAN's structures and spins, at each charge within 0.5 eV of the lowest in r²SCAN. HSE06's and rev-vdW-DF2's formation energies haven't been checked against measurements."], "members": [{"member": "Sb2Te3 (R-3m)", "note": "The charge in mid-gap is +1 in r²SCAN+rVV10, +1 in HSE06, 0 in rev-vdW-DF2. HSE06's value rests on elemental Re, and a hybrid is poorly suited to a metal with partly filled d bands.", "r²SCAN+rVV10": 1.7, "HSE06": 1.4, "rev-vdW-DF2": 2.07}, {"member": "BiSbTe3 (P2/m)", "note": "HSE06's value rests on elemental Re, and a hybrid is poorly suited to a metal with partly filled d bands.", "r²SCAN+rVV10": 1.83, "HSE06": 1.49, "rev-vdW-DF2": 2.27}], "agreement": {"margin": 0.1, "all methods": {"on_each_member's_sign": {"agree": 2, "disagree": 0}, "on_each_pair's_order": {"agree": 0, "disagree": 0, "too_close_to_tell": 1}}, "HSE06 against r²SCAN+rVV10": {"on_each_member's_sign": {"agree": 2, "disagree": 0}, "on_each_pair's_order": {"agree": 0, "disagree": 0, "too_close_to_tell": 1}, "mean_difference": -0.32, "mean_absolute_difference_as_percent_of_the_mean_size": 18.1, "mean_absolute_difference_in_changes_between_members_as_percent_of_their_mean_size": 30.8}, "rev-vdW-DF2 against r²SCAN+rVV10": {"on_each_member's_sign": {"agree": 2, "disagree": 0}, "on_each_pair's_order": {"agree": 1, "disagree": 0}, "mean_difference": 0.405, "mean_absolute_difference_as_percent_of_the_mean_size": 22.9, "mean_absolute_difference_in_changes_between_members_as_percent_of_their_mean_size": 53.8}}}]}